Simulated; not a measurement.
{"formula": "Ba3Mg", "space_group": "Cmcm", "property": "relaxed structure and formation energy", "method": {"name": "r²SCAN", "program": "dft", "known_error": "On alloys and other crystals with few anions or none in our tests, it missed measured formation enthalpies by 0.05 eV per atom and volumes by 1.5% on average. Its competing phases and elements may have used any of our builds. Put on one zero, their energies agreed within 0.13 meV per atom in nine of ten, but about one magnetic run in fifty ended in another state."}, "notes": ["DFT took every step of the relaxation. No distortion of lower symmetry was looked for, except any that an order of spins or orbitals brings, so the crystal may be unstable against one.", "The hull is built from a list of measured and predicted phases of these elements, in the same method. Most of those were relaxed by a learned potential and then loosely by DFT, which in a few left the potential's cell as it was.", "The states at the Fermi level are averaged over about 0.1 eV.", "A label such as Ba1 counts that element's sites, in the structure's order.", "The formation energy is relative to bcc Ba and hcp Mg."], "caution": "Some of these results are doubtful; see the notes after them.", "structure": {"cell": {"a": 10.912, "b": 12.448, "c": 6.206}, "sites": [["Ba", "4c", 0, 0.1, 0.25], ["Ba", "8g", 0.1975, 0.3815, 0.25], ["Mg", "4c", 0, 0.7011, 0.25]], "relaxed_in": "r²SCAN", "before_relaxation": {"source": "a calculated one from the Alexandria database", "space_group": "Cmcm", "cell": {"a": 10.344, "b": 13.056, "c": 6.164}, "sites": [["Ba", "4c", 0, 0.1164, 0.25], ["Ba", "8g", 0.2089, 0.3794, 0.25], ["Mg", "4c", 0, 0.6881, 0.25]]}}, "values": {"formation_energy_eV_per_atom": 0.019, "energy_above_hull_meV_per_atom": 56, "cohesive_energy_eV_per_atom": 1.94, "band_gap_eV": 0.0, "states_at_fermi_level_per_eV_per_atom": 0.84, "unenhanced_sommerfeld_coefficient_mJ_per_K2_per_mol_of_atoms": 1.98, "density_g_per_cm3": 3.44, "volume_Å3_per_atom": 52.69, "magnetic_order": "ferrimagnetic", "kind_of_order_is_decided_in_this_method": false, "net_moment_μB_per_formula_unit": 0.22, "dimensions_of_bonding": 3, "is_polar": false, "nearest_neighbours_Å": {"Ba–Mg": 3.92}, "neighbours": {"Ba1": "2 Mg at 3.97 Å and 10 Ba at 3.98 to 4.54 Å", "Ba2": "3 Mg (2 at 3.92 and 1 at 3.99 Å) and 9 Ba at 4.11 to 4.65 Å [1 more Mg at 4.52 Å]", "Mg": "8 Ba (4 at 3.92, 2 at 3.97 and 2 at 3.99 Å)"}, "lowest_mixture_of_other_formulas": [{"formula": "Ba", "share_of_atoms": 0.625}, {"formula": "BaMg2", "space_group": "P6_3/mmc", "share_of_atoms": 0.375, "formation_energy_eV_per_atom": -0.097, "structure_is_from": "the Materials Project"}], "energy_above_that_mixture_meV_per_atom": 56, "lower_form_from_a_second_start": {"space_group": "P6_3/mmc", "cell": {"a": 8.497, "c": 6.568}, "sites": [["Ba", "6h", 0.8252, 0.6504, 0.25], ["Mg", "2c", "1/3", "2/3", 0.25]]}}, "notes_on_the_results": {"notes": ["A second start reached a lower form with another magnetic state, so the kind of order isn't decided.", "Started from a learned potential's guess instead, DFT relaxes the crystal into another form, with space group P6_3/mmc and 51.34 Å³ per atom, which is 12 meV per atom lower. That form is ferromagnetic, with moments of up to 0.20 μB within atomic spheres.", "Neighbours in that form: Ba has 4 Mg (2 at 4.03 and 2 at 4.25 Å) and 8 Ba (2 at 4.04, 4 at 4.17 and 2 at 4.46 Å) [anticuboctahedron]. Mg has 12 Ba (6 at 4.03 and 6 at 4.25 Å) [anticuboctahedron].", "The other values and the later notes are of the crystal, and not of that form.", "Another structure of this formula, one from Alexandria in space group P4/mmm, lies 45 meV per atom below the crystal. That structure has a formation energy of −0.026 eV per atom and 55.9 Å³ per atom, and is listed with 4 atoms in its primitive cell. On its own mesh of k-points, that structure's gap is zero in r²SCAN.", "DFT often gives a metal weak moments that the real one lacks, so this one's may not be real."]}, "run_times": {"relaxation_and_ground_state": ["The learned potential PET-MAD, first guess at the structure, which DFT may not use (8 atoms): 12 s on 4 vCPUs (AMD EPYC).", "r²SCAN single point, 17 runs (8 atoms): from 13 s (90 k-points, light settings) to 2.6 min (90 k-points, spin-polarised, light settings) on 4 vCPUs (Intel Xeon), summing to 20 min.", "r²SCAN single point, 17 runs (16 atoms, spin-polarised, light settings): from 16 s (48 k-points) to 1.8 min (64 k-points) on 16 vCPUs, summing to 13 min.", "r²SCAN relaxation, 10 runs: from 23 s (8 atoms, 48 k-points, spin-polarised, 5 steps) to 8.3 min (16 atoms, 48 k-points, spin-polarised, 14 steps) on 16 vCPUs (Intel Xeon), summing to 21 min.", "r²SCAN relaxation, 4 runs: from 7.2 min (8 atoms, 90 k-points, 18 steps) to 61 min (16 atoms, 48 k-points, spin-polarised, 18 steps) on 16 vCPUs (Intel Xeon), summing to 2.2 h.", "r²SCAN single point (16 atoms, 120 k-points, spin-polarised): 9.2 min on 16 vCPUs (Intel Xeon).", "r²SCAN single point with band energies (8 atoms, 200 k-points, bands at 97 k-points, spin-polarised): 46 s on 16 vCPUs (Intel Xeon).", "Together these used 48 vCPU-hours."]}}